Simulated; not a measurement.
{"property": "how strain changes a hop's barrier", "host": "β-Si3N4", "formula": "Si3N4", "defect": "an interstitial Ag", "symbol": "Ag_i", "method": "Plane-wave PAW DFT, in a supercell of 168 sites with one k-point away from Γ, Gaussian smearing of 0.01 eV and no symmetry, at 0 K and without vibrations, dispersion or spin–orbit coupling. The starts are the lowest form and the highest saddle of the lowest path for long-range travel that a search with elastic bands had found in r²SCAN, without strain and with an older build. r²SCAN relaxed the atoms to 0.005 eV/Å without strain, and to 0.01 at each strain of the series. The saddle, to twice those forces, came from a minimum-mode search that tested its curvature and order once but not its ends, and was mostly followed by relaxations across that mode and our own Newton steps along it. HSE06 and PBEsol each moved the atoms again, without strain. Each method has its own lattice and elastic constants, and its cutoff's middle is 570 eV in r²SCAN, 510 eV in HSE06 and 510 eV in PBEsol. Each relaxed cell was searched for lower electronic states, with an open shell's net spin held. A strained one starts from the unstrained structure and magnetic order, so another form may come lower under strain. Dipoles come from the stress less the perfect supercell's, averaged over the defect's own symmetry.", "known_error": "This kind missed its check against measurements. The main methods missed five measured migration volumes, all small, by 93% of their mean size on average. Only one was in a host with a gap, germanium, where r²SCAN has the right sign but over twice the size. No saddle's anisotropy was checked. A migration volume can depend on the supercell's size, mostly in oxides and Ge. In r²SCAN a larger supercell changed 13 of 77 migration volumes by over 10% and 0.5 Å³, with a median of 19% among those. Ten of them were among the 32 in oxides, and two among the five in Ge.", "definitions": "Strain and stress are positive in tension. The conventional cell's a lies along x and its b in the plane of x and y, and tensors are listed as xx, yy, zz, yz, xz and xy. The elastic dipole is minus the formation energy's slope in the strain, with the atoms' chemical potentials fixed. The relaxation volume is that energy's slope in the pressure, where 1 Å³ is 6.24 meV/GPa. It's the crystal's change of volume at a fixed number of sites. An atom's listed neighbours are only its nearest, and may leave out bonds that are over about a tenth longer. The barrier is the saddle's energy over the lowest form's, which needn't lie beside it, and leaves out the defect's formation. The migration dipole is the saddle's less the mean over the lowest form's orientations, and a positive migration volume means that pressure raises the barrier. Under biaxial strain the crystal is a film on the named plane with a free face, and under uniaxial stress a bar along the named direction with free sides, both by linear elasticity.", "notes": ["This charge needn't be the stable one at a given Fermi level.", "Without strain, one such path runs only along one line, or any equivalent one, and the search found none as low that spreads further.", "All the methods share a supercell and k-point that needn't have the host's symmetry. Where an unpaired electron has nearly equal orbitals to choose from, that can pick one or turn the dipole."], "host_crystal": {"space_group": "P6_3/m", "a_b_c_Å": {"r²SCAN": [7.605, 7.605, 2.906], "HSE06": [7.598, 7.598, 2.903], "PBEsol": [7.624, 7.624, 2.91]}, "volume_per_atom_Å3": {"r²SCAN": 10.4, "HSE06": 10.36, "PBEsol": 10.46}, "bulk_modulus_GPa": {"r²SCAN": 254, "HSE06": 257, "PBEsol": 241}, "elastic_constants_in_r²SCAN_GPa": {"C11": 436, "C12": 197, "C13": 113, "C33": 569, "C44": 109, "C66": 120}, "band_gap_eV": {"r²SCAN": 4.99, "HSE06": 5.78, "PBEsol": 4.18}, "gap_under_pressure_meV_per_GPa": {"r²SCAN": 14.4, "HSE06": 13.8, "PBEsol": 13.3}}, "lowest_form": {"charge": 0, "net_spin_μB": 1, "structure_in_r²SCAN": {"point_group_within_0.04_Å": "-6", "in_words": "One Ag lies between the sites, with 3 N at 2.53 Å, 3 Si at 2.70 Å and 6 N at 2.86 Å. The largest moments, in μB, are 0.36 on Ag.", "nearest_atoms_Å": ["Ag 0.00 0.00 0.00", "N -1.44 -2.08 0.00", "N 2.52 -0.21 0.00", "N -1.08 2.29 0.00", "Si -2.44 1.16 0.00", "Si 2.22 1.54 0.00", "Si 0.22 -2.69 0.00", "N 1.40 2.03 1.46", "N 1.06 -2.22 -1.46", "N -2.46 0.19 -1.46", "N 1.06 -2.22 1.46", "N 1.40 2.03 -1.46", "N -2.46 0.19 1.46"]}, "Bader_charges_and_volumes_in_r²SCAN": "Ag +0.02 e and 19.4 Å³; the perfect host's N -2.41 e and 15.9 Å³; the perfect host's Si +3.22 e and 3.1 Å³", "elastic_dipole_eV": {"r²SCAN": [9.9, 9.9, 4.0, 0.0, 0.0, 0.0], "HSE06": [9.8, 9.8, 3.6, 0.0, 0.0, 0.0], "PBEsol": [7.9, 7.9, 4.2, 0.0, 0.0, 0.0]}, "relaxation_volume_Å3": {"r²SCAN": 5.1, "HSE06": 4.9, "PBEsol": 4.5}}, "saddle": {"charge": 0, "net_spin_μB": 1, "structure_in_r²SCAN": {"point_group_within_0.04_Å": "-3", "in_words": "One Ag lies between the sites, with 6 N at 2.62 to 2.63 Å and 6 Si at 2.81 Å. The largest moments, in μB, are 0.37 on Ag.", "nearest_atoms_Å": ["Ag 0.00 0.00 0.00", "N -1.43 -2.08 0.73", "N 1.09 -2.28 -0.73", "N -2.52 0.20 -0.73", "N 2.52 -0.20 0.73", "N 1.43 2.08 -0.73", "N -1.09 2.28 0.73", "Si -2.24 -1.54 -0.73", "Si -2.45 1.17 0.73", "Si 2.45 -1.17 -0.73", "Si -0.22 2.71 -0.73", "Si 2.24 1.54 0.73", "Si 0.22 -2.71 0.73"]}, "Bader_charges_and_volumes_in_r²SCAN": "Ag +0.02 e and 19.4 Å³", "elastic_dipole_eV": {"r²SCAN": [10.3, 10.3, 3.2, 0.0, 0.0, 0.0], "HSE06": [10.0, 10.0, 3.0, 0.0, 0.0, 0.0], "PBEsol": [8.2, 8.2, 3.5, 0.0, 0.0, 0.0]}, "relaxation_volume_Å3": {"r²SCAN": 5.1, "HSE06": 4.9, "PBEsol": 4.5}}, "hop": {"largest_moves_between_its_ends": "Ag by (0.0, 0.0, 1.4) Å", "barrier_eV": {"r²SCAN": 0.09, "HSE06": 0.07, "PBEsol": 0.08}, "migration_dipole_eV": {"r²SCAN": [0.4, 0.4, -0.8, 0.0, 0.0, 0.0], "HSE06": [0.3, 0.3, -0.6, 0.0, 0.0, 0.0], "PBEsol": [0.3, 0.3, -0.7, 0.0, 0.0, 0.0]}, "migration_volume_Å3": {"r²SCAN": 0.0, "HSE06": 0.0, "PBEsol": 0.0}, "slopes_of_the_barrier": {"meV_per_%_of_biaxial_strain": {"(0 0 1)": {"r²SCAN": -11, "HSE06": -8, "PBEsol": -8}}, "meV_per_%_of_strain_under_uniaxial_stress": {"[1 0 0]": {"r²SCAN": -3, "HSE06": -2, "PBEsol": -2}}}, "classical_rates_with_an_assumed_prefactor_of_1e13_per_s": {"at_400_°C": "A method's barrier is under 3 kT, so such a rate doesn't apply.", "at_1000_°C": "A method's barrier is under 3 kT, so such a rate doesn't apply."}}, "agreement_of_the_methods": "Each of the defect's volumes and slopes has 3 methods. Of the 3 that aren't close to zero, they agree on every sign, and their range is a median 12% of the largest size.", "series_in_r²SCAN": {"hydrostatic_pressure": {"volume_change_%": [-1.5, 0.0, 1.5], "pressure_GPa": [3.93, 0.0, -3.69], "lowest_form": {"change_in_formation_energy_meV": [123, 0, -119], "mean_distance_from_Ag_to_its_3_nearest_N_Å": [2.524, 2.532, 2.54]}, "saddle": {"change_in_formation_energy_meV": [123, 0, -120], "mean_distance_from_Ag_to_its_6_nearest_N_Å": [2.617, 2.626, 2.635]}, "barrier_eV": [0.092, 0.092, 0.091]}, "biaxial_strain_on_(0 0 1)": {"strain_%": [-2.0, -1.0, 0.0, 1.0, 2.0], "stress_GPa": [-12.22, -6.0, 0.0, 5.76, 11.26], "volume_change_per_unit_strain": 1.6, "lowest_form": {"change_in_formation_energy_meV": [388, 188, 0, -177, -343], "mean_distance_from_Ag_to_its_3_nearest_N_Å": [2.495, 2.514, 2.532, 2.551, 2.57]}, "saddle": {"change_in_formation_energy_meV": [410, 199, 0, -187, -363], "mean_distance_from_Ag_to_its_6_nearest_N_Å": [2.591, 2.608, 2.626, 2.644, 2.662]}, "barrier_eV": [0.114, 0.103, 0.092, 0.081, 0.072]}, "uniaxial_stress_along_[1 0 0]": {"strain_%": [-1.0, 0.0, 1.0], "stress_GPa": [-3.38, 0.0, 3.43], "volume_change_per_unit_strain": 0.46, "lowest_form": {"change_in_formation_energy_meV": [51, 0, -55], "mean_distance_from_Ag_to_its_3_nearest_N_Å": [2.526, 2.532, 2.537]}, "saddle": {"change_in_formation_energy_meV": [58, 0, -54], "mean_distance_from_Ag_to_its_6_nearest_N_Å": [2.621, 2.626, 2.631]}, "barrier_eV": [0.098, 0.092, 0.092]}}, "run_times": ["r²SCAN relaxation and search for lower states of the perfect supercell, in the DFT code (168 atoms): 95 s on 8 vCPUs (AMD EPYC).", "r²SCAN relaxation and search for lower states, in the DFT code (169 atoms): 329 s on 8 vCPUs (Intel Xeon).", "r²SCAN relaxations and searches for lower states under strain of the perfect supercell, in the DFT code, 3 runs (168 atoms): 158 to 314 s each on 8 vCPUs (AMD EPYC).", "r²SCAN relaxations and searches for lower states under strain, in the DFT code (169 atoms): 951 s on 8 vCPUs (AMD EPYC).", "r²SCAN saddle search and search for lower states, in the DFT code (169 atoms): 2,176 s on 8 vCPUs (Intel Xeon).", "r²SCAN saddle searches and searches for lower states under strain, in the DFT code (169 atoms): 2,426 s on 8 vCPUs (Intel Xeon).", "HSE06 relaxation and search for lower states of the perfect supercell, in the DFT code (168 atoms): 25 s on one H200.", "HSE06 relaxation and search for lower states, in the DFT code (169 atoms): 26 s on one H200.", "HSE06 saddle search and search for lower states, in the DFT code (169 atoms): 20 s on one H200.", "PBEsol relaxation and search for lower states of the perfect supercell, in the DFT code (168 atoms): 61 s on 8 vCPUs (AMD EPYC).", "PBEsol relaxation and search for lower states, in the DFT code (169 atoms): 102 s on 8 vCPUs (AMD EPYC).", "PBEsol saddle search and search for lower states, in the DFT code (169 atoms): 190 s on 8 vCPUs (Intel Xeon)."]}